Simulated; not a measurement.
{"formula": "Zr2Fe3Ge", "space_group": "P6_3/mmc", "property": "phonon-limited electrical resistivity", "method": {"name": "Harmonic phonons and their coupling to each spin's electrons by linear response in PBEsol, without spin–orbit coupling, and then the Boltzmann equation with the spins held in the ground state's order, whose result our own script scales to the converged plasma energies", "program": "dft", "known_error": "It leaves out magnons and disorder of the spins, and in our tests it gave 0.24 to 0.79 times the measured resistivities of seven magnets that are ordered at 300 K, and Fe's current a polarisation of 21%, against 77% measured in a film (arXiv:2412.20531)."}, "notes": ["The mesh of phonons stands for a supercell 15 Å wide.", "The resistivity that is given without an axis is the inverse of the conductivity's mean over directions, any mean free path is a mean too, and each plasma energy a root mean square.", "Magnons and disorder of the spins are left out. They add to the resistivity and mix the two spins' currents, the more so the nearer the ordering temperature is, which isn't calculated here.", "A magnet's phonons are interpolated plainly, with no correction from the mesh for the Fermi surface, which can put λ a fifth or more off.", "These numbers are for spins that are held in order, which can itself make directions differ. If the real crystal orders only below 300 K, or not at all, then at 300 K its current isn't polarised, and any disordered moments may scatter more than the phonons do.", "It's in PBEsol since we don't run r²SCAN's linear response on magnets.", "The remaining notes are on the crystal's structure and ground state.", "r²SCAN puts the magnetic metals Cr, Fe and Co too low in energy beside many of their compounds, so one that has been made can seem unstable, most of all where that element is among its competing phases.", "r²SCAN can give a metal moments that are too large, or that the real one lacks, and can choose the wrong order."], "caution": "Some of these results are doubtful; see the notes after them.", "values": {"resistivity_300K_microohm_cm": 33, "resistivity_by_axis_300K_microohm_cm": {"a": 40, "c": 24}, "current_weighted_mean_free_path_300K_nm": 6.0, "currents_spin_polarisation_towards_the_majority_percent": 23, "largest_size_of_that_polarisation_along_any_direction_percent": 56, "carriers_by_spin": {"majority": {"plasma_energy_eV": 2.3, "states_at_fermi_level_per_eV_per_atom": 0.25, "electron_phonon_coupling_lambda": 0.24, "transport_electron_phonon_coupling": 0.24}, "minority": {"plasma_energy_eV": 2.0, "states_at_fermi_level_per_eV_per_atom": 0.25, "electron_phonon_coupling_lambda": 0.28, "transport_electron_phonon_coupling": 0.29}}}, "structure": {"cell": {"a": 5.016, "c": 8.312}, "sites": [["Zr", "4f", "1/3", "2/3", 0.0646], ["Fe", "6h", 0.8286, 0.6572, 0.25], ["Ge", "2a", 0, 0, 0]], "relaxed_in": "r²SCAN", "starting_structure": "a calculated one from the Materials Project"}, "ground_state": {"method": "r²SCAN", "program": "dft", "energy_above_hull_meV_per_atom": 40, "magnetic_order": "ferrimagnetic"}, "notes_on_the_results": {"notes": ["The values aren't for the structure given, but for the one to which it relaxes again in PBEsol, where its volume is 5.8% smaller. The moments within its atoms' spheres are 37% below the ground state's, and its net moment is 3.94 μB per formula unit, against the ground state's 4.58.", "The current is shared between the spins by Ziman's formula, as if only phonons scattered, and no collision flipped a spin. Its polarisation is then +23% in the mean over directions, and runs from −5% to +56% with the direction.", "Any mean free path isn't scaled to the converged plasma energies, and its convergence wasn't checked. With an eighth of the points on the mesh for the Fermi surface, the resistivity differs by up to 11%. For a spin that carries much of the current, the density of states on the mesh for the Fermi surface is 5% below the converged one, so λ is probably about as much too low. The phonons' own mesh wasn't refined. At q = (0.5, 0, 0) and q = (0.5, 0, 0.5) in the reciprocal axes of the cell that is given, where a distortion would double the primitive cell, the phonons are merely interpolated, so an instability there could be missed."]}, "run_times": {"this_property": ["PBEsol single point, 2 runs (12 atoms, spin-polarised): 8 s (75 k-points) and 31 s (600 k-points) on 4 vCPUs (AMD EPYC).", "PBEsol relaxation (12 atoms, 320 k-points, spin-polarised, 6 steps): 12 s on 16 vCPUs (AMD EPYC).", "PBEsol DFPT electron–phonon coupling with its ground state and Boltzmann resistivity (12 atoms, 144 k-points, 18-point q-mesh, 3,888-point fine k- and q-mesh, spin-polarised): 36 min on 60 vCPUs (Intel Xeon).", "Together these used 36 vCPU-hours."]}}